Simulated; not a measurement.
{"formula": "Sc10Sn4N3", "space_group": "I4/mmm", "property": "electric field gradients and quadrupole couplings", "method": {"name": "r²SCAN", "program": "dft", "known_error": "In our tests on 74 crystals, 83 quadrupole couplings of various elements lay typically 10% from the measured ones, and within 25% four times in five, though small ones can be far off."}, "notes": ["The gradients are for atoms at rest. Vzz is the tensor's principal value of largest size. A coupling is the size of eQVzz/h, for the isotope's tabulated quadrupole moment Q (Stone, IAEA, INDC(NDS)-0833, 2021). A site's number counts its element's sites in the structure's order.", "Spin–orbit coupling is left out, which can move the gradients at and beside Sn. In our tests it moved some heavy elements' by next to nothing, and Bi's in Bi₂Se₃ by over half."], "values": {"sites": {"Sc1": {"Vzz_1e21_V_per_m2": -8.24, "asymmetry": 0.01, "Vzz_axis": "at right angles to c (towards a neighbouring N)", "isotope": "45Sc", "quadrupole_coupling_size_MHz": 43.8, "highest_NQR_line_MHz": 9.39}, "Sc2": {"Vzz_1e21_V_per_m2": -7.42, "asymmetry": 0.0, "Vzz_axis": "along c (towards a neighbouring N)", "isotope": "45Sc", "quadrupole_coupling_size_MHz": 39.5, "highest_NQR_line_MHz": 8.46}, "Sc3": {"Vzz_1e21_V_per_m2": -4.2, "asymmetry": 0.0, "Vzz_axis": "along c (towards a neighbouring N)", "isotope": "45Sc", "quadrupole_coupling_size_MHz": 22.3, "highest_NQR_line_MHz": 4.79}, "Sc4": {"Vzz_1e21_V_per_m2": -7.72, "asymmetry": 0.08, "Vzz_axis": "at right angles to c (towards a neighbouring N)", "isotope": "45Sc", "quadrupole_coupling_size_MHz": 41.1, "highest_NQR_line_MHz": 8.79}, "Sn1": {"Vzz_1e21_V_per_m2": -3.84, "asymmetry": 0.0}, "Sn2": {"Vzz_1e21_V_per_m2": null}, "N1": {"Vzz_1e21_V_per_m2": 0.16, "asymmetry": 0.0, "isotope": "14N", "quadrupole_coupling_size_MHz": 0.08, "highest_NQR_line_MHz": 0.06}, "N2": {"Vzz_1e21_V_per_m2": 0.8, "asymmetry": 0.0, "isotope": "14N", "quadrupole_coupling_size_MHz": 0.395, "highest_NQR_line_MHz": 0.296}}}, "structure": {"cell": {"a": 4.419, "c": 32.688}, "sites": [["Sc", "4c", 0, 0.5, 0], ["Sc", "4e", 0, 0, 0.068], ["Sc", "4e", 0, 0, 0.2057], ["Sc", "8g", 0, 0.5, 0.1362], ["Sn", "4e", 0, 0, 0.2981], ["Sn", "4e", 0, 0, 0.4319], ["N", "2a", 0, 0, 0], ["N", "4e", 0, 0, 0.1368]], "relaxed_in": "r²SCAN", "starting_structure": "a guess, made by putting other elements into a known structure and scaling its cell"}, "ground_state": {"method": "r²SCAN", "program": "dft", "energy_above_hull_meV_per_atom": 12, "magnetic_order": "none"}, "notes_on_the_results": {"notes": ["In 10²¹ V/m², Vzz comes out as under 0.005 in size at Sn2. That isn't given as a value, since it changes much with the k-points.", "At Sn1, N1 and N2, a coarser mesh of k-points may change the gradient by up to a quarter, or by 0.04 × 10²¹ V/m² where it is small."]}, "run_times": {"this_property": ["r²SCAN single point with electric field gradients (17 atoms, 675 k-points): 24 s on 16 vCPUs (Intel Xeon).", "r²SCAN single point with electric field gradients (17 atoms, 256 k-points): 48 s on 4 vCPUs (Intel Xeon).", "Together these used 9.6 vCPU-minutes."]}}